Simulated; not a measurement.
{"formula": "CdIn4Sb4Se", "space_group": "R3m", "property": "surface energy and work function", "of": {"face": "(1 0 -1 1)", "terminations": ["In, with Se at 0.19 Å beneath it as cut", "Sb, with In at 0.20 Å, Sb at 0.78 Å and In at 0.98 Å beneath it as cut"]}, "method": {"name": "r²SCAN+rVV10 on a slab", "program": "dft", "known_error": "In our r²SCAN tests, work functions were 0.2 eV too low on average and up to 0.7 (37 faces of 16 crystals), and five elements' mean surface energies within 21% of measurement; compounds' are untested."}, "notes": ["The surface stress is rough: in our test on one face of a metal, it went from 0.8 to 1.9 N/m with the mesh and the thickness.", "The cut breaks 7.1 In–Sb (2.80 to 2.81 Å) and 1.2 Cd–Se (2.77 Å) bonds per nm², for the two new faces together.", "The slab's two sides differ, so its energy and stress are their means, and any pair of numbers is in the order of the terminations.", "The slab is bare and stoichiometric. A learned potential (PET-OMat) chose its cut and starting positions, from which r²SCAN+rVV10 relaxed it, with its middle held. A reconstruction may have been missed, and no other thickness was tried.", "The values leave out spin–orbit coupling."], "caution": "Some of these results are doubtful; see the notes after them.", "structure": {"cell": {"a": 4.57, "c": 55.59}, "sites": [["Cd", "3a", 0, 0, 0], ["In", "3a", 0, 0, 0.1983], ["In", "3a", 0, 0, 0.3957], ["In", "3a", 0, 0, 0.5997], ["In", "3a", 0, 0, 0.7968], ["Sb", "3a", 0, 0, 0.1473], ["Sb", "3a", 0, 0, 0.5487], ["Sb", "3a", 0, 0, 0.7458], ["Sb", "3a", 0, 0, 0.9501], ["Se", "3a", 0, 0, 0.3484]], "relaxed_in": "r²SCAN+rVV10", "starting_structure": "a calculated one, made by putting other elements into a structure from the Materials Project or the Crystallography Open Database and relaxing it with the learned potential PET-OMat", "slab": {"atoms": 60, "thickness_A": 11.8, "surface_cell": {"a": 9.14, "b": 18.72, "gamma": 97.0}}}, "values": {"mean_surface_energy_J_per_m2": 0.64, "work_function_eV": [4.98, 4.03], "mean_tensile_surface_stress_averaged_over_directions_N_per_m": 0.3, "outer_atoms_move_out_from_slab_middle_A": [{"In": -0.67}, {"Sb": 0.25}]}, "ground_state": {"method": "r²SCAN+rVV10", "program": "dft", "energy_above_hull_meV_per_atom": 18, "magnetic_order": "none"}, "notes_on_the_results": {"notes": ["Relaxing forms new In–In bonds of 2.82 Å, and doubles the face's cell.", "It moves In atoms by up to 1.3 Å, so the values are of a face that has rearranged, and may no longer end as it was cut.", "The slab has a gap of 0.12 eV, at whose middle the Fermi level is taken.", "Another cut of this face gives 0.67 J/m², as the mean of its two sides.", "Another cut of this face gives 0.66 J/m², as the mean of its two sides.", "The remaining notes are on the crystal's structure and ground state.", "In r²SCAN+rVV10, a gap as narrow as this crystal's is often half the real one, or less."]}, "run_times": {"this_property": ["The learned potential PET-OMat, first guess at the structure, which DFT may not use (10 atoms): 11 s on 4 vCPUs (AMD EPYC).", "The learned potential PET-OMat, screening and relaxations of candidate slabs, 3 runs (at most 112 atoms): from 24 s (1 face) to 6.3 min (14 faces) on 16 vCPUs (Intel Xeon), summing to 8.8 min.", "r²SCAN+rVV10 relaxation in a fixed cell, 6 runs (cell with vacuum): from 19 s (10 atoms, 64 k-points, 5 steps) to 6.8 min (60 atoms, 8 k-points, 8 steps) on 16 vCPUs (AMD EPYC), summing to 20 min.", "r²SCAN+rVV10 single point (50 atoms, 21 k-points, cell with vacuum): 7 s on one H100 GPU.", "r²SCAN+rVV10 single point, 3 runs (10 atoms): from 27 s (144 k-points, cell with vacuum) to 3.2 min (609 k-points) on 4 vCPUs (AMD EPYC), summing to 4.4 min.", "r²SCAN+rVV10 single point, 5 runs: from 35 s (10 atoms, 576 k-points) to 3.7 min (60 atoms, 18 k-points, cell with vacuum) on 16 vCPUs (AMD EPYC), summing to 13 min.", "r²SCAN+rVV10 single point with band energies, 4 runs (cell with vacuum): from 4.9 min to 5.7 min (both of those: 60 atoms, 18 k-points, bands at 10 k-points) on 16 vCPUs, summing to 21 min.", "Together these used 17 vCPU-hours and 7 s of an H100.", "These runs were for 6 cuts of its faces together."]}}